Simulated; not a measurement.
{"formula": "MgCd7O8", "space_group": "P3m1", "property": "point defect", "of": {"defect": "Pr on Cd's site", "site": ["Cd", "3d", 0.5026, 0.4974, 0.9916]}, "method": {"name": "r²SCAN supercell at one k-point, searched from several starting structures in PBEsol, relaxed in VASP, given its energies by single points in our DFT code, corrected for its size, and set against HSE06's band edges, with the 4f electrons of Pr held in the core, as many as Pr³⁺ has", "program": "VASP 6.6.1 for the supercells' structures, with our DFT code for their energies, our DFT code for the band edges and the permittivity, and pydefect 0.10.1 for the correction", "known_error": "This sort of defect wasn't checked systematically, but donors' levels deeper than 0.1 eV were 0.4 eV from measured ones on average, and anion vacancies' 0.6 eV; any level at which the 4f shell of Pr gains or loses an electron is missing, and so is any charge that needs one; formation energies were 0.5 eV off for Schottky and Frenkel pairs, nearly all in halides, and a like calculation of neutral oxygen vacancies was 0.8 eV off. All those tests but the oxygen vacancies' had VASP's energies for the supercells, and not our DFT code's. The cells weren't relaxed again in our DFT code, which would usually change the energies only slightly."}, "notes": ["Charges from +1 to −1 were calculated, in a supercell of 96 atoms whose images lie 11.2 Å apart. There, at one mean-value k-point, away from Γ, VASP relaxed twelve defect structures with PBEsol, and then, with r²SCAN, the best at each charge that the defect held. A relaxation stops, often at its first step in the second functional, once it is predicted to gain under 4 meV more in the first or 8 meV in the second, and that gain is counted. One that runs out of steps may have up to 50 meV left. The size correction (after Kumagai and Oba) uses a static permittivity of 9.7 to 11.0 by axis, from our DFT code's perturbation theory with r²SCAN. That functional gives this crystal a direct gap of only 0.51 eV, so the permittivity is a rough one, from a coarse k-mesh that avoids the points of high symmetry. Of three sites it is on the one that is lowest at a charge of +1, by 0.02 and 0.10 eV in PBEsol. Its other charges were started only there, and on another site its levels may differ.", "Only the nearest neighbours are listed, so longer bonds may be left out.", "The remaining notes are on the crystal's structure and ground state.", "The gap of an oxide of Zn, Cd, In or tetravalent Sn in r²SCAN is often half the real one."], "caution": "Some of these results are doubtful; see the notes after them.", "structure": {"cell": {"a": 7.184, "c": 5.597}, "sites": [["Mg", "1a", 0, 0, 0], ["Cd", "1b", "1/3", "2/3", 0.4919], ["Cd", "3d", 0.5026, 0.4974, 0.9916], ["Cd", "3d", 0.8376, 0.1624, 0.498], ["O", "1a", 0, 0, 0.3512], ["O", "1b", "1/3", "2/3", 0.8873], ["O", "3d", 0.5019, 0.4981, 0.3877], ["O", "3d", 0.8464, 0.1536, 0.8947]], "relaxed_in": "r²SCAN", "starting_structure": "a calculated one, made by putting other elements into a structure from the Materials Project or the Crystallography Open Database and relaxing it with the learned potential PET-OMat"}, "values": {"host_band_gap_eV": 1.46, "stable_charges": [1, 0], "further_charges_may_be_stable": true, "transition_levels": [{"charges": "+1/0", "above_valence_band_eV": 1.44, "below_conduction_band_eV": 0.02, "kind": "shallow donor"}], "formation_energy_with_fermi_level_at_valence_band_top_eV": {"+1": -1.88, "0": -0.45}, "formation_energy_with_fermi_level_in_mid_gap_eV": -1.15, "growth_for_these_energies": {"favours_the_defect": "most", "chemical_potentials_from_elements_at_0_K_eV": {"Pr": -5.1, "Cd": 0.0}, "in_equilibrium_with": ["the phases into which the crystal would decompose, in its place", "elemental Cd", "solid CdO from the Materials Project", "solid Pr₂O₃ from the Materials Project"]}}, "ground_state": {"method": "r²SCAN", "program": "our DFT code", "energy_above_hull_meV_per_atom": 89, "magnetic_order": "none"}, "notes_on_the_results": {"notes": ["Its formation energy is below zero at every Fermi level, so either the crystal takes up this defect in bulk, or a competing phase that would limit it isn't listed.", "Aligned by the mean electrostatic potential, HSE06's valence-band top lies 0.67 eV below r²SCAN's, and its conduction-band bottom 0.30 eV above r²SCAN's, whose gap is 0.49 eV with the supercell's settings. Unless it is said below, a deep level stays put while those edges move, so its depth changes by that edge's shift.", "The formation energies and levels are from single points in our DFT code with r²SCAN, at the same k-point, on the structures that VASP relaxed: the perfect cell's and the defect's at a charge of +1. The elements' energies are our DFT code's too, as the chemical potentials are. The structures, the spins, the orbitals that decide which states count and the band masses are VASP's. So are r²SCAN's own gap and band edges above. Our DFT code holds the 4f electrons of Pr in the core too, with an f projector that was set by agreement with VASP.", "The level (+1/0) is shallow: no deeper state of its electron was found by a search that began in PBEsol, and a hydrogen-like model with a calculated band mass of 0.15 free-electron masses binds it by roughly 0.02 eV.", "At a charge of +1, it has 4 O at 2.24 to 2.30 Å, where Cd had 4 O at 2.19 to 2.22 Å.", "The competing phases have Pr only as trivalent, so a real phase with another valence could raise the defect's least cost. These energies put the crystal 89 meV per atom above its competing phases of other formulas, so it is taken as level with them, which narrows the chemical potentials' range or fixes them.", "The 4f electrons of Pr are held in the core, so any band edge, level or trapping that they would bring is left out. At a charge of −1 the extra electrons spread widely from each of the search's usual starting structures that settled in PBEsol, whose conduction band lies too low. So four distorted starting structures were relaxed again at a k-point where that band lies 0.93 eV higher. None gave a settled structure with those electrons localised in the gap. A DX centre isn't ruled out.", "O₂ is taken as no richer than at 1000 K and 1 bar, and all else is at 0 K. No growth is in equilibrium with so unstable a crystal. Its own atoms' chemical potentials are on average 0.09 eV higher than those that are used, and one element's may be many times that, which would shift the formation energies, but not the levels."]}, "run_times": {"this_property": ["Our DFT code, r²SCAN single point (16 atoms, 48 k-points): 10 s on 4 vCPUs (Intel Xeon).", "Our DFT code, HSE06 single point (16 atoms, 80 k-points): 66 s on 16 vCPUs (AMD EPYC).", "Our DFT code, r²SCAN single point with band energies (16 atoms, 96 k-points, bands at 4 k-points): 20 s on 4 vCPUs (AMD EPYC).", "Our DFT code, r²SCAN DFPT permittivity and Born charges with their ground state (16 atoms, 36 k-points): 3.5 min on 16 vCPUs (AMD EPYC).", "Our DFT code, r²SCAN DFPT Γ-point phonons with their ground state (16 atoms, 36 k-points): 27 min on 16 vCPUs (AMD EPYC).", "pydefect, finite-size charge corrections, 11 runs: 2 to 3 s each on 4 vCPUs (AMD EPYC), summing to 30 s.", "Our DFT code, r²SCAN single point (96 atoms, 1 k-point, charged cell): 22 s on 16 vCPUs (Intel Xeon).", "Our DFT code, r²SCAN single point (96 atoms, 1 k-point): 66 s on 4 vCPUs (Intel Xeon).", "Its runs, timed or not, include those on the perfect crystal, and any on an element, but not those behind its hull of competing phases."]}}